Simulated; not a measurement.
{"formula": "Hf3Pt3Zn2", "space_group": "P6_3/mcm", "property": "Bader charges", "method": {"name": "r²SCAN, with Bader's analysis of the density", "program": "our DFT code", "known_error": "In our tests on over 100 crystals, our DFT code's and VASP's mean charges of an element differed by 0.01 e in the median, and by about 0.3 e at most, in perchlorates, where our DFT code's match a calculation with all the electrons."}, "notes": ["A Bader charge is not an oxidation state: in a salt it's usually smaller, and in an alloy it also counts how the atoms share the space.", "Our own script averages the atoms' charges, and gives any maximum of the density on a bond between two like atoms of a non-metal or metalloid to those atoms.", "Electrons between the atoms, as in an electride, count as an atom's unless the density has a maximum there.", "The values leave out spin–orbit coupling."], "structure": {"cell": {"a": 7.876, "c": 5.208}, "sites": [["Hf", "6g", 0.2544, 0, 0.25], ["Pt", "6g", 0.6081, 0, 0.25], ["Zn", "4d", "1/3", "2/3", 0]], "relaxed_in": "r²SCAN", "starting_structure": "a calculated one from the Alexandria database"}, "values": {"mean_charges_e": {"Hf": 1.63, "Pt": -1.87, "Zn": 0.36}, "mean_basin_volumes_Å3": {"Hf": 14.7, "Pt": 23.8, "Zn": 12.2}}, "ground_state": {"method": "r²SCAN", "program": "our DFT code", "energy_above_hull_meV_per_atom": 62, "magnetic_order": "none"}, "run_times": {"this_property": ["Our DFT code, r²SCAN single point with Bader charges (16 atoms, 490 k-points): 77 s on 4 vCPUs (Intel Xeon)."]}}